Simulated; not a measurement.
{"step": "TiCpCl3* → TiCpCl2* + Cl*", "covered_by": "C2H5*, 8 in the cell, or 5.8 a nm²", "abbreviations": {"Cp": "cyclopentadienyl, C5H5"}, "face": "γ-TiAl(110)", "about": "Part of a network of reactions for the thermal atomic layer deposition of TiAl on itself. The slab was cut from the crystal at rev-vdW-DF2's lattice (a = 2.808, c = 4.064 Å), and is 8.4 Å thick, with its lowest 57% of atoms held and Al outermost. Its indices are those of the usual four-atom cell, whose a is √2 times that one. In rev-vdW-DF2 it had the lowest surface energy, by only 1 to 3%, of 8 endings of 5 low-index faces that aren't polar, each in its smallest cell, at chemical potentials midway between those of the film's equilibria with its two neighbouring solids. In rev-vdW-DF2's tests of this slab with Cl, CO and an adatom, a finer k-mesh than the energies' moved an energy of adsorption by up to 0.02 eV (1.3%), a wider cell (where the site was the same) by 0.02 eV (1.4%), and more held layers by 0.09 eV (6.0%), where the percentages are of those energies' mean size. The film is taken to be this form of the crystal, though it may grow in another, or be amorphous. The clean slab has no moment in rev-vdW-DF2, but r²SCAN+rVV10 has a magnetic state that is 5 meV an atom lower, which isn't used.", "method": "Plane-wave PAW DFT in our DFT code. rev-vdW-DF2 made the structures and vibrations, from starts that learned potentials proposed, and r²SCAN+rVV10, optB88-vdW and RPBE are single points on those structures. optB88-vdW is close kin to rev-vdW-DF2, so their agreement shows little. RPBE has no dispersion, so it binds large fragments too weakly, to the slab and to each other. A star marks what is adsorbed. Energies are electronic, with no zero-point energy unless they say so. PET-MAD ran with D3 dispersion. The slab is Al48Ti36, with its lowest 48 atoms held, in a cell of 1.37 nm² by 30 Å, with a dipole correction. Its k-mesh is 2×2 shifted for structures and 3×3 for energies, which are extrapolated from a Gaussian smearing of 0.2 eV. Each energy had a search for lower electronic states. rev-vdW-DF2's also tested for a magnet, and the other methods have spin only where it found one. In a bond or a structure the slab's atoms are marked (s) and the layer's (l), and z is from the slab's highest atom under the layer alone. Atoms count as bonded within 1.22 times the sum of their covalent radii plus 0.1 Å, and hollows of different stacking aren't told apart. Wavenumbers are with the slab held still, so by the reduced mass the stretch of a bond to one of its atoms is too low, by up to about half where that atom is much the lighter. The layer is held still too, so the stretch of a heavy atom's bond to one of its light atoms can be several times too low. The layer's copies are spectators, and whatever the equation names is added to them. Every structure has that same count, which stay whole on the slab but are arranged anew, and its energy is taken against the layer alone, as its own search arranged it, which needn't be the lowest way. What is added can squeeze the spectators into the rest of a small cell, which can cost more than on a wide face at this coverage. Only a metal atom that is added, bare or in a complex, may bond to spectators, and not if one of its ligands is their like. Any other bond to one counts as another species, and so as another step. Whether such a layer would form, or last at a process's temperature, isn't tested here. Each reactant and product is at its lowest found, in a cell of its own with the whole layer. But TiCpCl3* was sought by landing the free molecule, so a lower form may lie behind a barrier. A path may pass through such a form, and the values still count from the given one.", "the_layer_alone_in_rev-vdW-DF2": {"copies_by_their_bonds": {"C to 1 Al": 6, "C to 1 Al and 2 Ti; H to 1 Ti (×2)": 2}, "it_rebuilds_the_face": "It moves atoms of the slab by up to about 1.4 Å."}, "search": "The learned potential PET-MAD began 18 scans and 40 guesses with the bonds half made, tried tops in 112 further arrangements of the spectators, and refined the lowest. DFT tried 2 of its lowest paths, and a lower one may exist. Moves between sites, of the spectators too, are taken to be faster than the step.", "known_errors": ["Against 15 barriers of small molecules on Ru, Rh, Ir and NiAl, derived from measurements (three are those of functionals that match molecular beams, one of them RPBE), the mean absolute error was 0.41 eV (46% of the mean size) in rev-vdW-DF2, 0.50 (55%) in r²SCAN+rVV10, 0.35 (39%) in optB88-vdW and 0.16 (18%) in RPBE. On average rev-vdW-DF2 put the 7 from the gas 0.56 eV (77%) too low, the 5 splittings on the surface 0.29 eV (31%) too low and the 3 recombinations 0.28 eV (22%) too high. In rev-vdW-DF2, 29 differences between them of over 0.2 eV (0.87 on average) were 58% off, and 86% had the right sign. So rev-vdW-DF2 missed our pass mark (0.2 eV and 25%, with differences under 50% off and 85% right in sign). RPBE met it. Trends between faces are barely tested. No measured case had a halogen, a precursor or a large ligand, or was on Mo or a silicide.", "In all 26 whole reactions that were checked against tabulated enthalpies (of metal halides, carbonyls and RuO₄), all four methods put the way from the gaseous precursor to the film too far uphill, by a mean 1.6 to 1.9 eV a molecule (47% to 57% of the mean size). Their spread doesn't show this error, and how it's shared among the steps is unknown.", "That check is of clean faces. Among spectators only two values were checked, water's binding among O on Ru and CO's barrier to burning among O on Rh (with 0.44 of a layer, against the measured 0.5), and the mean absolute error was 0.18 eV (20% of the mean size) in rev-vdW-DF2, 0.33 (37%) in r²SCAN+rVV10, 0.18 (21%) in optB88-vdW and 0.27 (30%) in RPBE. These are too few for a pass.", "A lower arrangement may exist. A fragment that is no step's reactant has seldom had such a start.", "Of 161 random states and tops on covered faces, a search twice as long from another seed found one lower by over 0.1 eV for 29 (18%), by 1.12 eV at most, and only a higher one for 25. It found one for 1 of the 2 that had none.", "In 14 random cases with no spin in the narrower cells, VASP's r²SCAN+rVV10 gave the saddles' heights over their two ends within 0.008 eV of this program's on average (1.0% of their mean size), and 0.04 eV at worst."], "outcome": "The top is a saddle that was converged on DFT's forces, with a negative curvature along its mode. DFT relaxations from its two sides gave the structures before and after it. Those could stop at 0.05 eV/Å, so either may be a shelf and no true minimum.", "top_above_the_reactants_eV": {"covered": {"optB88-vdW": 1.73, "RPBE": 2.15}}, "top_above_the_free_molecule_eV": {"covered": {"optB88-vdW": 0.95, "RPBE": 2.45, "signs": "agree"}}, "rates": {"about": "By transition-state theory, at kT/h over the highest in free energy of the top and the two sides, with no tunnelling, diffusion or count of equivalent paths. Where two fragments meet, a constant is per site, and is to be multiplied by both coverages. The adsorbate's atoms vibrate harmonically on a rigid slab, with imaginary modes and those under 50 cm⁻¹ raised to that, which understates the entropy of what is loosely bound. They leave out the layer's own vibrations and the entropy of its arrangements. The products apart have no energy here, so no rise to them is counted.", "°C": [200, 300, 400], "forward": {"rev-vdW-DF2_zero_point_change_to_the_top_eV": -0.04, "rev-vdW-DF2_prefactor_over_the_top_at_300_°C_per_s": "1.0e+13", "log10_rate_constant_per_s": {"rev-vdW-DF2": [-5.1, -1.9, 0.3], "r²SCAN+rVV10": [-6.4, -3.0, -0.6], "optB88-vdW": [-5.1, -1.9, 0.4], "RPBE": [-9.5, -5.5, -2.7], "range": [4.4, 3.6, 3.1], "range_without_RPBE": [1.3, 1.1, 1.0]}}, "from_the_gas": {"about": "Of an ideal gas that is trapped at every collision, and then either leaves or takes this step, on 15 sites a nm². It assumes a free way to where the path begins, which may be a ready hole in the layer, so the real chance may be orders of magnitude lower.", "collisions_per_site_and_s_at_10_Pa": [5500.0, 5000.0, 4600.0], "log10_chance_per_collision_if_the_way_in_is_free": {"rev-vdW-DF2": [-16.8, -14.5, -12.8], "r²SCAN+rVV10": [-17.7, -15.2, -13.5], "optB88-vdW": [-14.5, -12.6, -11.2], "RPBE": [-30.5, -25.8, -22.4], "range": [16.0, 13.2, 11.2], "range_without_RPBE": [3.2, 2.6, 2.3]}}}, "in_rev-vdW-DF2": {"apart": {"TiCpCl3*": "it lies clear of the slab"}, "along_the_path": {"before": {"eV_against_the_top_on_the_structures_mesh": -1.3, "parting_Ti1–Cl13_Å": 2.3, "bonded": "no bond to the slab"}, "top": {"eV_against_the_top_on_the_structures_mesh": 0.0, "parting_Ti1–Cl13_Å": 4.64, "bonded": "Cl to 2 Al and 1 Ti"}, "after": {"eV_against_the_top_on_the_structures_mesh": -0.07, "parting_Ti1–Cl13_Å": 5.15, "bonded": "Cl to 2 Al and 2 Ti"}}, "at_the_top": {"bonds_to_the_slab_Å": {"Cl13–Al(s)": [2.32, 2.84], "Cl13–Ti(s)": [2.79]}, "own_bonds_Å": {"Ti1–C2": 2.31, "Ti1–C4": 2.34, "C2–C4": 1.42, "Ti1–C6": 2.36, "C4–C6": 1.42, "Ti1–C8": 2.35, "C6–C8": 1.42, "Ti1–C10": 2.33, "C2–C10": 1.43, "C8–C10": 1.42, "Ti1–Cl12": 2.24, "Ti1–Cl14": 2.25}, "bader_charge_e": -0.87, "bader_charges_e": {"Ti1": 1.59, "C2": -0.17, "C4": -0.14, "C6": -0.14, "C8": -0.15, "C10": -0.14, "Cl12": -0.61, "Cl13": -0.82, "Cl14": -0.62}, "work_function_eV": {"the_layer_alone": 4.12, "with_it": 3.85}, "moment_of_the_cell_μB": 1.07, "wavenumbers_cm-1": "49i 28 31 39 44 48 55 68 93 108 115 116 207 277 298 321 425 431 596 596 786 802 803 830 833 883 896 1005 1009 1054 1057 1120 1250 1352 1359 1423 1425 3131 3134 3145 3149 3157", "to_the_nearest_spectators_Å": ["Cl13–H(l) 2.66", "Cl13–H(l) 2.76", "Cl14–H(l) 2.93"], "structure_Å": "Ti1 0.00 0.00 4.90; C2 0.66 0.64 7.01; H3 0.11 0.30 7.88; C4 0.42 1.84 6.28; H5 -0.38 2.54 6.47; C6 1.36 1.91 5.22; H7 1.40 2.68 4.45; C8 2.19 0.76 5.29; H9 2.99 0.50 4.59; C10 1.78 -0.01 6.40; H11 2.19 -0.97 6.70; Cl12 0.24 -2.17 4.37; Cl13 1.44 0.40 0.51; Cl14 -1.90 0.91 4.11; Ti(s) 1.78 -0.72 -2.03; Al(s) 3.95 0.66 -0.79; Al(s) -0.28 0.86 -0.99; H(l) 2.65 -0.86 2.51; H(l) 2.59 2.08 2.37; H(l) -1.99 -0.85 1.77"}}, "notes": ["TiCpCl3* is bound differently on the clean face (Cl to 1 Al (×2)), so the two faces' values are of unlike states.", "The clean face's top is no saddle.", "In RPBE the reactant lies above the free molecule at this structure, so barriers and rates from that state mean little there."], "doubts": ["Some of these results are doubtful; see the notes after them."], "notes_on_the_results": {"doubts": ["TiCpCl3*, with the layer, moves an atom of the slab by about 1.44 Å, so it doesn't simply lie on the face as that was cut.", "TiCpCl3* on the clean face has a moment, but r²SCAN+rVV10 would make the whole slab a magnet. So that method ran without spin, and its energy includes rev-vdW-DF2's change with spin, of -0.10 eV.", "TiCpCl3* on the clean face has a moment in RPBE that differs from rev-vdW-DF2's by over 2 μB, so that energy may include the slab's own magnetism.", "The top, with the layer, moves an atom of the slab by about 1.38 Å, so it doesn't simply lie on the face as that was cut.", "The top has a moment, but r²SCAN+rVV10 would make the whole slab a magnet. So that method ran without spin, and its energy includes rev-vdW-DF2's change with spin, of -0.32 eV.", "The clean face's top has a moment, but r²SCAN+rVV10 would make the whole slab a magnet. So that method ran without spin, and its energy includes rev-vdW-DF2's change with spin, of -0.16 eV.", "The clean face's top has a moment in RPBE that differs from rev-vdW-DF2's by over 2 μB, so that energy may include the slab's own magnetism."]}, "run_times": ["a search for a fragment's layers with the learned potential PET-MAD (182 atoms): 8,131 s on 16 vCPUs (AMD EPYC).", "anneals by molecular dynamics, and relaxations with a learned potential, and not DFT (140 atoms): 118 s on one shared H100.", "relaxations with a learned potential, and not DFT (140 atoms): 3 s on one shared H100.", "rev-vdW-DF2 relaxation of a slab in our DFT code, 5 runs (140 atoms): 117 to 481 s each on 16 vCPUs (AMD EPYC, Intel Xeon).", "rev-vdW-DF2 single point on a slab in our DFT code, with a search for lower electronic states, 4 runs (140 to 154 atoms): 36 to 597 s each on 16 vCPUs (AMD EPYC, Intel Xeon).", "a search for a fragment's poses with the learned potential PET-MAD (98 atoms): 738 s on 16 vCPUs (AMD EPYC).", "a search for a step's saddles with the learned potential PET-MAD, 2 runs (98 to 154 atoms): 2,487 to 3,634 s each on 16 vCPUs (AMD EPYC).", "a search for a fragment's poses among spectators with the learned potential PET-MAD (154 atoms): 1,648 s on 16 vCPUs (Intel Xeon).", "rev-vdW-DF2 search for a saddle and its ends in our DFT code, with the learned potential PET-MAD choosing the steps, 2 runs (154 atoms): 4,419 to 8,050 s each on 16 vCPUs (Intel Xeon).", "r²SCAN+rVV10 single point on a slab in our DFT code, with a search for lower electronic states, 2 runs (140 to 154 atoms): 229 to 547 s each on 16 vCPUs (AMD EPYC, Intel Xeon).", "optB88-vdW single point on a slab in our DFT code, with a search for lower electronic states (140 atoms): 178 s on 16 vCPUs (Intel Xeon).", "RPBE single point on a slab in our DFT code, with a search for lower electronic states (140 atoms): 67 s on 16 vCPUs (AMD EPYC).", "rev-vdW-DF2 relaxation of a held top in our DFT code, with the learned potential PET-MAD choosing the steps (154 atoms): 404 s on 16 vCPUs (Intel Xeon).", "rev-vdW-DF2 single point on a slab in our DFT code, with a search for lower electronic states (154 atoms): 309 s on 32 vCPUs (Intel Xeon).", "optB88-vdW single point on a slab in our DFT code, with a search for lower electronic states (154 atoms): 330 s on 32 vCPUs (Intel Xeon).", "RPBE single point on a slab in our DFT code, with a search for lower electronic states (154 atoms): 491 s on 32 vCPUs (Intel Xeon).", "rev-vdW-DF2 force constants of an adsorbate by finite differences in our DFT code, 3 runs (154 atoms): 1,122 to 2,073 s each on 16 vCPUs (Intel Xeon)."]}